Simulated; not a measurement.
{"series": "Core levels of the products of the adsorption of ClF3 on amorphous SiO₂", "what_changes": "how the surface is ended", "about": "These values are gathered from the members' own records, and the series may have further members that aren't given here. A pair of members is compared in the methods that have both. The methods disagree on it if two put it in opposite orders, each by more than any stated margin, and it's otherwise too close to tell if one is within that margin. Signs are counted likewise. A percentage is null where the mean size is within the margin. Agreement between methods doesn't show that they're right.", "quantities": [{"quantity": "F 1s binding energy from the clean face's vacuum level, in eV", "methods_and_checks": ["Plane-wave PAW DFT in VASP 6.6.1, as the difference of total energies with and without a core hole, corrected on a surface for the hole's periodic images. Each functional takes the same structure, which r²SCAN+rVV10 in our DFT code relaxed, mostly from a learned potential's proposal. Each element's binding energies are tied to one measured line, so the functionals' agreement on their size shows little, and it's their changes between members that test them. The runs have a frozen core, and on our test molecules r²SCAN's 2p shifts of Al, Si, P and S were on average 6 to 7% larger than all-electron PySCF's, by up to 0.6 eV, and some metals' were off by as large a share or more. A small shift whose initial- and final-state parts nearly cancel can be off by a larger one. A member with unlike atoms of an element gives the sort that its note names. Unless the quantity names an element, that atom can be of another element from one member to the next, as the one that binds comes first. Outside metals each face has its own zero, its vacuum level, so a change of binding energy between faces includes that of their potentials, and spectra wouldn't show it as it stands. Members can differ in their site and coverage, and their own records have the known errors."], "members": [{"member": "amorphous SiO₂ with 4.1 Si–CH₃ per nm²", "note": "1s of F, bonded to Si of the surface; its sort is unchecked against measurements", "r²SCAN": 692.27, "HSE06": 692.23, "PBEsol": 692.21}, {"member": "dried amorphous SiO₂, with strained, exposed Si and 1.4 free OH per nm²", "note": "1s of F, bonded to Si of the surface; its sort is unchecked against measurements", "r²SCAN": 692.47, "HSE06": 692.43, "PBEsol": 692.43}], "agreement": {"margin": 0.1, "all methods": {"on_each_member's_sign": {"agree": 2, "disagree": 0}, "on_each_pair's_order": {"agree": 1, "disagree": 0}}, "HSE06 against r²SCAN": {"on_each_member's_sign": {"agree": 2, "disagree": 0}, "on_each_pair's_order": {"agree": 1, "disagree": 0}, "mean_difference": -0.04, "mean_absolute_difference_as_percent_of_the_mean_size": 0.0, "mean_absolute_difference_in_changes_between_members_as_percent_of_their_mean_size": 0.0}, "PBEsol against r²SCAN": {"on_each_member's_sign": {"agree": 2, "disagree": 0}, "on_each_pair's_order": {"agree": 1, "disagree": 0}, "mean_difference": -0.05, "mean_absolute_difference_as_percent_of_the_mean_size": 0.0, "mean_absolute_difference_in_changes_between_members_as_percent_of_their_mean_size": 10.0}}}, {"quantity": "shift from free ClF3's F bonded to Cl, in eV", "methods_and_checks": ["Plane-wave PAW DFT in VASP 6.6.1, as the difference of total energies with and without a core hole, corrected on a surface for the hole's periodic images. Each functional takes the same structure, which r²SCAN+rVV10 in our DFT code relaxed, mostly from a learned potential's proposal. Each element's binding energies are tied to one measured line, so the functionals' agreement on their size shows little, and it's their changes between members that test them. The runs have a frozen core, and on our test molecules r²SCAN's 2p shifts of Al, Si, P and S were on average 6 to 7% larger than all-electron PySCF's, by up to 0.6 eV, and some metals' were off by as large a share or more. A small shift whose initial- and final-state parts nearly cancel can be off by a larger one. A member with unlike atoms of an element gives the sort that its note names. Unless the quantity names an element, that atom can be of another element from one member to the next, as the one that binds comes first. Outside metals each face has its own zero, its vacuum level, so a change of binding energy between faces includes that of their potentials, and spectra wouldn't show it as it stands. Members can differ in their site and coverage, and their own records have the known errors."], "members": [{"member": "amorphous SiO₂ with 4.1 Si–CH₃ per nm²", "note": "1s of F, bonded to Si of the surface; counted from free ClF3's F bonded to Cl (the mean of 3 such atoms, at 693.16 eV in r²SCAN, which lie from 692.35 to 694.77); its sort is unchecked against measurements", "r²SCAN": -0.89, "HSE06": -0.89, "PBEsol": -0.96}, {"member": "dried amorphous SiO₂, with strained, exposed Si and 1.4 free OH per nm²", "note": "1s of F, bonded to Si of the surface; counted from free ClF3's F bonded to Cl (the mean of 3 such atoms, at 693.16 eV in r²SCAN, which lie from 692.35 to 694.77); its sort is unchecked against measurements", "r²SCAN": -0.69, "HSE06": -0.68, "PBEsol": -0.74}], "agreement": {"margin": 0.1, "all methods": {"on_each_member's_sign": {"agree": 2, "disagree": 0}, "on_each_pair's_order": {"agree": 1, "disagree": 0}}, "HSE06 against r²SCAN": {"on_each_member's_sign": {"agree": 2, "disagree": 0}, "on_each_pair's_order": {"agree": 1, "disagree": 0}, "mean_difference": 0.005, "mean_absolute_difference_as_percent_of_the_mean_size": 0.6, "mean_absolute_difference_in_changes_between_members_as_percent_of_their_mean_size": 5.0}, "PBEsol against r²SCAN": {"on_each_member's_sign": {"agree": 2, "disagree": 0}, "on_each_pair's_order": {"agree": 1, "disagree": 0}, "mean_difference": -0.06, "mean_absolute_difference_as_percent_of_the_mean_size": 7.6, "mean_absolute_difference_in_changes_between_members_as_percent_of_their_mean_size": 10.0}}}, {"quantity": "Cl 2p3/2 binding energy from the clean face's vacuum level, in eV", "methods_and_checks": ["Plane-wave PAW DFT in VASP 6.6.1, as the difference of total energies with and without a core hole, corrected on a surface for the hole's periodic images. Each functional takes the same structure, which r²SCAN+rVV10 in our DFT code relaxed, mostly from a learned potential's proposal. Each element's binding energies are tied to one measured line, so the functionals' agreement on their size shows little, and it's their changes between members that test them. The runs have a frozen core, and on our test molecules r²SCAN's 2p shifts of Al, Si, P and S were on average 6 to 7% larger than all-electron PySCF's, by up to 0.6 eV, and some metals' were off by as large a share or more. A small shift whose initial- and final-state parts nearly cancel can be off by a larger one. A member with unlike atoms of an element gives the sort that its note names. Unless the quantity names an element, that atom can be of another element from one member to the next, as the one that binds comes first. Outside metals each face has its own zero, its vacuum level, so a change of binding energy between faces includes that of their potentials, and spectra wouldn't show it as it stands. Members can differ in their site and coverage, and their own records have the known errors."], "members": [{"member": "amorphous SiO₂ with 4.1 Si–CH₃ per nm²", "note": "2p3/2 of Cl in ClF (which has no bond to the surface), bonded to F; its own record has a doubt; its sort is unchecked against measurements. Its energy was slow to settle, probably as electrons drifted into a level that the hole pulls down, so every functional's value may include some or all of that transfer. Its values, but for PBEsol's, are from a second start, which stops sooner, with less transfer of electrons, and where a transfer is real the first may be the better.", "r²SCAN": 206.63, "HSE06": 207.14, "PBEsol": 206.35}, {"member": "dried amorphous SiO₂, with strained, exposed Si and 1.4 free OH per nm²", "note": "2p3/2 of Cl in ClF, bonded to F, and to O of the surface; its own record has a doubt; its sort is unchecked against measurements. Its energy was slow to settle, probably as electrons drifted into a level that the hole pulls down, so every functional's value may include some or all of that transfer. Its values, but for PBEsol's, are from a second start, which stops sooner, with less transfer of electrons, and where a transfer is real the first may be the better.", "HSE06": 211.22, "PBEsol": 210.25}]}, {"quantity": "shift from free ClF3's Cl bonded to 3 F, in eV", "methods_and_checks": ["Plane-wave PAW DFT in VASP 6.6.1, as the difference of total energies with and without a core hole, corrected on a surface for the hole's periodic images. Each functional takes the same structure, which r²SCAN+rVV10 in our DFT code relaxed, mostly from a learned potential's proposal. Each element's binding energies are tied to one measured line, so the functionals' agreement on their size shows little, and it's their changes between members that test them. The runs have a frozen core, and on our test molecules r²SCAN's 2p shifts of Al, Si, P and S were on average 6 to 7% larger than all-electron PySCF's, by up to 0.6 eV, and some metals' were off by as large a share or more. A small shift whose initial- and final-state parts nearly cancel can be off by a larger one. A member with unlike atoms of an element gives the sort that its note names. Unless the quantity names an element, that atom can be of another element from one member to the next, as the one that binds comes first. Outside metals each face has its own zero, its vacuum level, so a change of binding energy between faces includes that of their potentials, and spectra wouldn't show it as it stands. Members can differ in their site and coverage, and their own records have the known errors."], "members": [{"member": "amorphous SiO₂ with 4.1 Si–CH₃ per nm²", "note": "2p3/2 of Cl in ClF (which has no bond to the surface), bonded to F; counted from free ClF3's Cl bonded to 3 F; its own record has a doubt; its sort is unchecked against measurements. Its energy was slow to settle, probably as electrons drifted into a level that the hole pulls down, so every functional's value may include some or all of that transfer. Its values, but for PBEsol's, are from a second start, which stops sooner, with less transfer of electrons, and where a transfer is real the first may be the better.", "r²SCAN": -6.16, "HSE06": -5.98, "PBEsol": -6.22}, {"member": "dried amorphous SiO₂, with strained, exposed Si and 1.4 free OH per nm²", "note": "2p3/2 of Cl in ClF, bonded to F, and to O of the surface; counted from free ClF3's Cl bonded to 3 F; its own record has a doubt; its sort is unchecked against measurements. Its energy was slow to settle, probably as electrons drifted into a level that the hole pulls down, so every functional's value may include some or all of that transfer. Its values, but for PBEsol's, are from a second start, which stops sooner, with less transfer of electrons, and where a transfer is real the first may be the better.", "HSE06": -1.89, "PBEsol": -2.33}]}, {"quantity": "shift from the substrate's own line, of a surface atom that the species has changed, in eV", "methods_and_checks": ["Plane-wave PAW DFT in VASP 6.6.1, as the difference of total energies with and without a core hole, corrected on a surface for the hole's periodic images. Each functional takes the same structure, which r²SCAN+rVV10 in our DFT code relaxed, mostly from a learned potential's proposal. Each element's binding energies are tied to one measured line, so the functionals' agreement on their size shows little, and it's their changes between members that test them. The runs have a frozen core, and on our test molecules r²SCAN's 2p shifts of Al, Si, P and S were on average 6 to 7% larger than all-electron PySCF's, by up to 0.6 eV, and some metals' were off by as large a share or more. A small shift whose initial- and final-state parts nearly cancel can be off by a larger one. A member with unlike atoms of an element gives the sort that its note names. Unless the quantity names an element, that atom can be of another element from one member to the next, as the one that binds comes first. Outside metals each face has its own zero, its vacuum level, so a change of binding energy between faces includes that of their potentials, and spectra wouldn't show it as it stands. Members can differ in their site and coverage, and their own records have the known errors."], "members": [{"member": "amorphous SiO₂ with 4.1 Si–CH₃ per nm²", "note": "2p3/2 of surface Si bonded to 3 O, and to F of the species; its sort is unchecked against measurements", "r²SCAN": 0.54, "HSE06": 0.57, "PBEsol": 0.54}, {"member": "dried amorphous SiO₂, with strained, exposed Si and 1.4 free OH per nm²", "note": "2p3/2 of surface Si bonded to 3 O, and to F of the species; its sort is unchecked against measurements", "r²SCAN": 0.66, "HSE06": 0.71, "PBEsol": 0.61}], "agreement": {"margin": 0.1, "all methods": {"on_each_member's_sign": {"agree": 2, "disagree": 0}, "on_each_pair's_order": {"agree": 0, "disagree": 0, "too_close_to_tell": 1}}, "HSE06 against r²SCAN": {"on_each_member's_sign": {"agree": 2, "disagree": 0}, "on_each_pair's_order": {"agree": 1, "disagree": 0}, "mean_difference": 0.04, "mean_absolute_difference_as_percent_of_the_mean_size": 6.7, "mean_absolute_difference_in_changes_between_members_as_percent_of_their_mean_size": 16.7}, "PBEsol against r²SCAN": {"on_each_member's_sign": {"agree": 2, "disagree": 0}, "on_each_pair's_order": {"agree": 0, "disagree": 0, "too_close_to_tell": 1}, "mean_difference": -0.025, "mean_absolute_difference_as_percent_of_the_mean_size": 4.2, "mean_absolute_difference_in_changes_between_members_as_percent_of_their_mean_size": 41.7}}}]}